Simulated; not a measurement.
{"formula": "Ag2Zn(CO3)2", "space_group": "R-3", "property": "infrared spectrum", "method": {"name": "r²SCAN, from the harmonic vibrations at Γ and the Born charges", "program": "dft", "known_error": "In our tests of r²SCAN on 200 measured infrared and Raman lines of 41 crystals, half of the frequencies were within 1.6% and nine in ten within 7%, soft ones worst, but no intensity was compared with a measurement."}, "notes": ["By symmetry, the optical modes are 5Ag + 5Eg, seen in Raman spectra alone; and 5Au + 5Eu, seen in infrared spectra alone.", "Only a few kinds of bond are examined in naming a mode's motion, so it may also stretch others.", "The lines are at their harmonic, transverse frequencies. Stability away from Γ wasn't calculated. Intensities are areas, averaged over directions and for a mole of the formula as it's written. A relative one has the largest as 100, and is null where symmetry forbids the line. Brackets give the direction of the field that is absorbed. Only the main shares of the kinetic energy are given.", "The remaining notes are on the crystal's structure and ground state.", "r²SCAN puts Cu's and Ag's filled d levels too high, so such a compound's gap is typically 0.8 to 1.5 eV too narrow, and can close."], "values": {"infrared_active_lines": 10, "strongest_line_cm-1": 1375, "its_intensity_km_per_mol": 7437, "total_intensity_km_per_mol": 8906, "highest_polar_longitudinal_frequency_cm-1": 1514, "lines": [{"frequency_cm-1": 69, "symmetry": "Ag", "relative_intensity": null, "raman_active": true, "kinetic_energy": "Ag 96%"}, {"frequency_cm-1": 79, "symmetry": "Eg", "relative_intensity": null, "raman_active": true, "kinetic_energy": "Ag 81%, O 16%"}, {"frequency_cm-1": 98, "symmetry": "Au (∥ c)", "relative_intensity": 2, "raman_active": false, "kinetic_energy": "O 59%, Ag 30%"}, {"frequency_cm-1": 110, "symmetry": "Eu (⊥ c)", "relative_intensity": 0, "raman_active": false, "kinetic_energy": "Ag 41%, Zn 40%, O 15%"}, {"frequency_cm-1": 130, "symmetry": "Eg", "relative_intensity": null, "raman_active": true, "kinetic_energy": "O 79%"}, {"frequency_cm-1": 170, "symmetry": "Eu (⊥ c)", "relative_intensity": 8, "raman_active": false, "kinetic_energy": "O 63%, Zn 30%"}, {"frequency_cm-1": 189, "symmetry": "Au (∥ c)", "relative_intensity": 0, "raman_active": false, "kinetic_energy": "Zn 71%"}, {"frequency_cm-1": 193, "symmetry": "Ag", "relative_intensity": null, "raman_active": true, "kinetic_energy": "O 90%", "motion": "turns CO₃ groups"}, {"frequency_cm-1": 234, "symmetry": "Eg", "relative_intensity": null, "raman_active": true, "kinetic_energy": "O 87%", "motion": "turns CO₃ groups"}, {"frequency_cm-1": 263, "symmetry": "Eu (⊥ c)", "relative_intensity": 5, "raman_active": false, "kinetic_energy": "O 80%", "motion": "turns CO₃ groups"}, {"frequency_cm-1": 287, "symmetry": "Au (∥ c)", "relative_intensity": 2, "raman_active": false, "kinetic_energy": "O 81%", "motion": "turns CO₃ groups"}, {"frequency_cm-1": 343, "symmetry": "Ag", "relative_intensity": null, "raman_active": true, "kinetic_energy": "O 84%, C 15%", "motion": "shifts CO₃ groups"}, {"frequency_cm-1": 695, "symmetry": "Eg", "relative_intensity": null, "raman_active": true, "kinetic_energy": "O 93%", "motion": "bends CO₃ groups"}, {"frequency_cm-1": 699, "symmetry": "Eu (⊥ c)", "relative_intensity": 0, "raman_active": false, "kinetic_energy": "O 92%", "motion": "bends CO₃ groups"}, {"frequency_cm-1": 830, "symmetry": "Au (∥ c)", "relative_intensity": 1, "raman_active": false, "kinetic_energy": "C 78%, O 22%", "motion": "bends CO₃ groups"}, {"frequency_cm-1": 845, "symmetry": "Ag", "relative_intensity": null, "raman_active": true, "kinetic_energy": "C 78%, O 22%", "motion": "bends CO₃ groups"}, {"frequency_cm-1": 1089, "symmetry": "Au (∥ c)", "relative_intensity": 0, "raman_active": false, "kinetic_energy": "O 100%", "motion": "stretches C–O symmetrically"}, {"frequency_cm-1": 1093, "symmetry": "Ag", "relative_intensity": null, "raman_active": true, "kinetic_energy": "O 100%", "motion": "stretches C–O symmetrically"}, {"frequency_cm-1": 1358, "symmetry": "Eg", "relative_intensity": null, "raman_active": true, "kinetic_energy": "C 75%, O 25%", "motion": "stretches C–O antisymmetrically"}, {"frequency_cm-1": 1375, "symmetry": "Eu (⊥ c)", "relative_intensity": 100, "raman_active": false, "kinetic_energy": "C 74%, O 25%", "motion": "stretches C–O antisymmetrically"}]}, "structure": {"cell": {"a": 4.954, "c": 17.21}, "sites": [["Ag", "6c", 0, 0, 0.1937], ["Zn", "3a", 0, 0, 0], ["C", "6c", 0, 0, 0.4036], ["O", "18f", 0.0585, 0.2842, 0.5949]], "relaxed_in": "r²SCAN", "starting_structure": "a calculated one, made by putting other elements into a structure from the Materials Project or the Crystallography Open Database and relaxing it with the learned potential PET-OMat"}, "ground_state": {"method": "r²SCAN", "program": "dft", "energy_above_hull_meV_per_atom": 35, "magnetic_order": "none"}, "notes_on_the_results": {"notes": ["The Born charges, as means over directions and each element's atoms, are 1.38 for Ag, 2.65 for Zn, 2.47 for C and −1.72 for O. A line's dipole needn't follow from the mean Born charges, since their principal values run from 0.13 to 3.64 for C and from −3.01 to −0.87 for O."]}, "run_times": {"this_property": ["r²SCAN DFPT Γ-point phonons, permittivity and Born charges with their ground state (11 atoms, 196 k-points, further k-points of its own for the field's response): 1.7 min on 4 vCPUs (Intel Xeon 6975P-C)."]}}